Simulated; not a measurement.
{"formula": "SrZnOS", "space_group": "P6_3mc", "property": "infrared spectrum", "method": {"name": "r²SCAN, from the harmonic vibrations at Γ and the Born charges", "program": "dft", "known_error": "In our tests of r²SCAN on 200 measured infrared and Raman lines of 41 crystals, half of the frequencies were within 1.6% and nine in ten within 7%, soft ones worst, but no intensity was compared with a measurement."}, "notes": ["By symmetry, the optical modes are 4E2, seen in Raman spectra alone; 3A1 + 3E1, seen in both Raman and infrared spectra; and 4B1, seen in neither.", "Only a few kinds of bond are examined in naming a mode's motion, so it may also stretch others.", "The lines are at their harmonic, transverse frequencies. Stability away from Γ wasn't calculated. Intensities are areas, averaged over directions and for a mole of the formula as it's written. A relative one has the largest as 100, and is null where symmetry forbids the line. Brackets give the direction of the field that is absorbed. Only the main shares of the kinetic energy are given.", "The remaining notes are on the crystal's structure and ground state.", "The gap in r²SCAN is typically 20 to 30% too narrow, by our tests."], "caution": "Some of these results are doubtful; see the notes after them.", "values": {"infrared_active_lines": 6, "strongest_line_cm-1": 214, "its_intensity_km_per_mol": 628, "total_intensity_km_per_mol": 1817, "highest_polar_longitudinal_frequency_cm-1": 617, "lines": [{"frequency_cm-1": 64, "symmetry": "E2", "relative_intensity": null, "raman_active": true, "kinetic_energy": "Sr 46%, Zn 36%"}, {"frequency_cm-1": 80, "symmetry": "E2", "relative_intensity": null, "raman_active": true, "kinetic_energy": "Sr 42%, Zn 41%"}, {"frequency_cm-1": 98, "symmetry": "E1 (⊥ c)", "relative_intensity": 0, "raman_active": true, "kinetic_energy": "Zn 45%, Sr 43%"}, {"frequency_cm-1": 111, "symmetry": "B1", "relative_intensity": null, "raman_active": false, "kinetic_energy": "Zn 43%, Sr 43%"}, {"frequency_cm-1": 152, "symmetry": "B1", "relative_intensity": null, "raman_active": false, "kinetic_energy": "Sr 48%, S 28%, Zn 24%"}, {"frequency_cm-1": 160, "symmetry": "A1 (∥ c)", "relative_intensity": 23, "raman_active": true, "kinetic_energy": "Sr 54%, S 28%"}, {"frequency_cm-1": 214, "symmetry": "E1 (⊥ c)", "relative_intensity": 100, "raman_active": true, "kinetic_energy": "S 75%, Zn 23%", "motion": "stretches Zn–S"}, {"frequency_cm-1": 215, "symmetry": "E2", "relative_intensity": null, "raman_active": true, "kinetic_energy": "S 77%, Zn 23%", "motion": "stretches Zn–S"}, {"frequency_cm-1": 241, "symmetry": "A1 (∥ c)", "relative_intensity": 7, "raman_active": true, "kinetic_energy": "S 54%, Zn 41%"}, {"frequency_cm-1": 268, "symmetry": "B1", "relative_intensity": null, "raman_active": false, "kinetic_energy": "S 68%, Zn 22%"}, {"frequency_cm-1": 347, "symmetry": "E1 (⊥ c)", "relative_intensity": 92, "raman_active": true, "kinetic_energy": "O 87%", "motion": "turns ZnO groups"}, {"frequency_cm-1": 348, "symmetry": "E2", "relative_intensity": null, "raman_active": true, "kinetic_energy": "O 88%", "motion": "turns ZnO groups"}, {"frequency_cm-1": 550, "symmetry": "A1 (∥ c)", "relative_intensity": 67, "raman_active": true, "kinetic_energy": "O 87%", "motion": "stretches Zn–O"}, {"frequency_cm-1": 618, "symmetry": "B1", "relative_intensity": null, "raman_active": false, "kinetic_energy": "O 87%", "motion": "stretches Zn–O"}]}, "structure": {"cell": {"a": 3.911, "c": 11.575}, "sites": [["Sr", "2b", "1/3", "2/3", 0], ["Zn", "2a", 0, 0, 0.2307], ["O", "2a", 0, 0, 0.0678], ["S", "2b", "1/3", "2/3", 0.3038]], "relaxed_in": "r²SCAN", "starting_structure": "a calculated one, made by putting other elements into a structure from the Materials Project or the Crystallography Open Database and relaxing it with the learned potential PET-OMat"}, "ground_state": {"method": "r²SCAN", "program": "dft", "energy_above_hull_meV_per_atom": 0, "magnetic_order": "none"}, "notes_on_the_results": {"notes": ["The second strongest line, at 347 cm⁻¹, is 92% as strong as the strongest, so a small error could make them change places.", "The Born charges, as means over directions and each element's atoms, are 2.47 for Sr, 2.00 for Zn, −2.33 for O and −2.15 for S. A line's dipole needn't follow from the mean Born charges, since their principal values run from −2.43 to −1.58 for S."]}, "run_times": {"this_property": ["r²SCAN DFPT Γ-point phonons, permittivity and Born charges with their ground state (8 atoms, 72 k-points, further k-points of its own for the field's response): 4 s on one H100 GPU."]}}